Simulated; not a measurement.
{"formula": "Na5Co2S4Br", "space_group": "I4mm", "property": "effective masses", "method": {"name": "r²SCAN without spin–orbit coupling or phonons, as the bare bands' conductivity masses, averaged over each edge's carriers at 300 K", "program": "The DFT code and BoltzTraP2 26.3.1", "known_error": "We have no test on magnets or on bands as narrow as its electrons', whose masses depend strongly on the functional, and whose real carriers often hop as small polarons."}, "notes": ["A carrier's mass is the harmonic mean over directions.", "The distance to the next band is the least at one k-point, among the states within 0.1 eV of the edge.", "The moments are held in their order, which a real crystal may have lost at 300 K. Another order, even of nearly the same energy, can halve or double a heavy mass.", "Coordinates of k are in the reciprocal axes of the conventional cell.", "The remaining notes are on the crystal's structure and ground state.", "r²SCAN can choose the wrong magnetic order, or give one to a crystal that really has none."], "caution": "Some of these results are doubtful; see the notes after them.", "values": {"electron_mass_mₑ": 11, "electron_masses_by_direction_mₑ": {"in the ab plane": 21, "along c": 5.7}, "electron_density_of_states_mass_mₑ": 10, "effective_density_of_conduction_states_at_300_K_per_cm3": 8.5e+20, "conduction_bottom_at": "near k = (0, 0, 0.32)", "distance_to_the_next_conduction_band_of_its_spin_eV": 0.02, "hole_mass_mₑ": 2.6, "hole_masses_by_direction_mₑ": {"in the ab plane": 18, "along c": 0.94}, "hole_density_of_states_mass_mₑ": 11, "effective_density_of_valence_states_at_300_K_per_cm3": 8.9e+20, "valence_top_at": "zone-boundary point k = (0.5, 0, 0.5)", "distance_to_the_next_valence_band_of_its_spin_eV": 0.0}, "structure": {"cell": {"a": 9.079, "c": 6.223}, "sites": [["Na", "2a", 0, 0, 0], ["Na", "8c", 0.2156, 0.2156, 0.3616], ["Co", "4b", 0, 0.5, 0.3076], ["S", "8d", 0.3113, 0, 0.0577], ["Br", "2a", 0, 0, 0.5333]], "relaxed_in": "r²SCAN", "starting_structure": "a calculated one from the Open Quantum Materials Database"}, "ground_state": {"method": "r²SCAN", "program": "dft", "energy_above_hull_meV_per_atom": 0, "magnetic_order": "antiferromagnetic"}, "notes_on_the_results": {"notes": ["HSE06 puts the conduction bottom at Γ, so the electrons' masses may differ from these.", "The gap of these bands, 1.61 eV, is well under HSE06's, 3.61, but HSE06 can overstate the gaps of such compounds, so either may be the nearer.", "The remaining notes are on the crystal's structure and ground state.", "Without a U, the gap in r²SCAN of a compound with moments on an open d shell can be several times too narrow."]}, "run_times": {"this_property": ["r²SCAN single point with band energies, 7 runs (12 atoms, 160 k-points, spin-polarised): from 18 s (bands at 1 k-point) to 58 s (bands at 320 k-points) on 16 vCPUs (AMD EPYC), summing to 4.0 min.", "BoltzTraP2, band interpolation and Boltzmann transport (12 atoms, 10 bands, 599 irreducible k-points): 26 s on 4 vCPUs (AMD EPYC).", "Together these used 66 vCPU-minutes."]}}